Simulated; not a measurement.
{"formula": "Cu2P8Se3Br2", "space_group": "Pbcm", "property": "Bader charges", "method": {"name": "r²SCAN+rVV10, with Bader's analysis of the density", "program": "our DFT code", "known_error": "In our tests on over 100 crystals, our DFT code's and VASP's mean charges of an element differed by 0.01 e in the median, and by about 0.3 e at most, in perchlorates, where our DFT code's match a calculation with all the electrons."}, "notes": ["Sites are numbered by element in the order of the structure's list, and are given only where an element's atoms differ by 0.05 e or more.", "A Bader charge is not an oxidation state: in a salt it's usually smaller, and in an alloy it also counts how the atoms share the space.", "Our own script averages the atoms' charges, and gives any maximum of the density on a bond between two like atoms of a non-metal or metalloid to those atoms.", "The remaining notes are on the crystal's structure and ground state.", "r²SCAN+rVV10 puts Cu's and Ag's filled d levels too high, so such a compound's gap is typically 0.6 to 1.1 eV too narrow, and can close."], "structure": {"cell": {"a": 8.744, "b": 11.975, "c": 13.778}, "sites": [["Cu", "4d", 0.0107, 0.1271, 0.25], ["Cu", "4d", 0.2049, 0.4247, 0.25], ["P", "8e", 0.0858, 0.1944, 0.1088], ["P", "8e", 0.1999, 0.0639, 0.0226], ["P", "8e", 0.2526, 0.1615, 0.6118], ["P", "8e", 0.477, 0.2423, 0.58], ["Se", "4c", 0.9074, 0.25, 0], ["Se", "8e", 0.4199, 0.0765, 0.1112], ["Br", "4d", 0.0838, 0.9267, 0.25], ["Br", "4d", 0.2684, 0.6227, 0.25]], "relaxed_in": "r²SCAN+rVV10", "starting_structure": "a measured one from the Crystallography Open Database"}, "values": {"mean_charges_e": {"Cu": 0.44, "P": 0.1, "Se": -0.19, "Br": -0.56}, "charges_of_unlike_sites_e": {"P1": 0.12, "P2": 0.17, "P3": -0.06, "P4": 0.17}, "mean_basin_volumes_Å3": {"Cu": 14.6, "P": 20.9, "Se": 30.6, "Br": 34.9}}, "ground_state": {"method": "r²SCAN+rVV10", "program": "our DFT code", "energy_above_hull_meV_per_atom": 0, "magnetic_order": "none"}, "run_times": {"this_property": ["Our DFT code, r²SCAN+rVV10 single point with Bader charges (60 atoms, 36 k-points): 92 s on 16 vCPUs (Intel Xeon)."]}}